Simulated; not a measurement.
{"formula": "BiVO4", "space_group": "I4_1/a", "property": "relaxed structure and formation energy", "method": {"name": "r²SCAN", "program": "dft", "known_error": "On oxides and halides in our tests, it missed measured formation enthalpies by 0.07 eV per atom and volumes by 1% on average. Its competing phases and elements may have used one too. Put on one zero, their energies agreed within 0.13 meV per atom in nine of ten, but about one magnetic run in fifty ended in another state."}, "notes": ["A learned potential took the relaxation's first steps, and DFT finished it. No distortion of lower symmetry was looked for, except any that an order of spins or orbitals brings, so the crystal may be unstable against one.", "The values with spin–orbit coupling rest on a further run, with no atom moved. All the others leave it out. In our tests on four compounds of Pb, formation energies lay 0.12 eV per atom below measured enthalpies on average without the coupling, and 0.03 below with it.", "The hull is built from a list of measured and predicted phases of these elements, in the same method. Most of those were relaxed by a learned potential and then loosely by DFT, which in a few left the potential's cell as it was.", "In our tests the cohesive energies of 22 transition metals missed by 0.4 eV per atom on average, and a compound carries its elements' errors in proportion.", "Without spin–orbit coupling, which lowers free atoms of Tl, Pb, Bi and Po, the cohesive energy is too high.", "The formation energy is relative to rhombohedral Bi, bcc V and O₂ molecules.", "With spin–orbit coupling a gap in r²SCAN is usually too narrow, so it needn't be nearer the real one than the gap without."], "structure": {"origin_choice": 2, "cell": {"a": 5.121, "c": 11.621}, "sites": [["Bi", "4a", 0, 0.25, 0.125], ["V", "4b", 0, 0.25, 0.625], ["O", "16f", 0.1391, 0.0011, 0.7037]], "relaxed_in": "r²SCAN", "before_relaxation": {"source": "a calculated one from the Materials Project", "space_group": "C2/c", "cell": {"a": 7.338, "b": 11.748, "c": 5.177, "beta": 134.88}, "sites": [["Bi", "4e", 0, 0.1269, 0.25], ["V", "4e", 0, 0.6273, 0.25], ["O", "8f", 0.144, 0.2944, 0.1473], ["O", "8f", 0.2486, 0.4523, 0.8594]]}}, "values": {"formation_energy_eV_per_atom": -2.116, "energy_above_hull_meV_per_atom": 0, "cohesive_energy_eV_per_atom": 5.17, "band_gap_eV": 2.42, "gap_is_direct": false, "least_direct_gap_eV": 2.49, "density_g_per_cm3": 7.06, "volume_Å3_per_atom": 12.7, "magnetic_order": "none", "formation_energy_with_spin_orbit_eV_per_atom": -2.022, "band_gap_with_spin_orbit_eV": 2.28, "least_direct_gap_with_spin_orbit_eV": 2.35, "dimensions_of_bonding": 3, "is_polar": false, "nearest_neighbours_Å": {"V–O": 1.72, "Bi–O": 2.43}, "neighbours": {"Bi": "8 O (4 at 2.43 and 4 at 2.47 Å) [BiO₈ triangular dodecahedron]", "V": "4 O at 1.72 Å [VO₄ tetrahedron, angles 106 to 116°]", "O": "1 V at 1.72 Å and 2 Bi at 2.43 and 2.47 Å"}, "shortest_distances_of_other_pairs_Å": {"Bi–V": 3.62, "Bi–Bi": 3.87, "V–V": 3.87}, "lowest_mixture_of_other_formulas": [{"formula": "Bi4V2O11", "space_group": "P2_1/c", "share_of_atoms": 0.708, "formation_energy_eV_per_atom": -1.881, "structure_is_from": "the Materials Project"}, {"formula": "V2O5", "space_group": "P4/n", "share_of_atoms": 0.292, "formation_energy_eV_per_atom": -2.478, "structure_is_from": "our own calculations"}], "energy_above_that_mixture_meV_per_atom": -61}, "measured": ["Measured at 295 K, in space group C2/c: a = 7.247 Å, b = 11.697 Å, c = 5.090 Å and β = 134.22° (Sleight et al., Materials Research Bulletin, 1979; COD 9013437). The relaxed volume is 1.4% smaller. The relaxed crystal is more symmetric than the measured one: its cell's shape differs by strains of up to 1.1%, and its atoms are displaced by up to 0.10 Å.", "The measured melting point is 1213 K (quoted by Mohamed et al., RSC Advances, 2019).", "The measured thermal conductivity of the lattice is 1.74 W/(m K), at room temperature, by the laser flash method, on a dense polycrystal, for the crystal whose published structure has space group C2/c (Nataf et al., arXiv:2307.14641, 2023).", "The measured highest Raman-active phonon that isn't an LO mode is 831 cm⁻¹, at room temperature, by Raman scattering, on single crystals and a powder, for the crystal whose published structure has space group C2/c (Pellicer-Porres et al., Physical Review B, 2018).", "The measured static permittivity is about 68, by microwave measurement at 5 GHz, on a polycrystal, for the crystal whose published structure has space group C2/c (quoted by Zhou et al., Journal of Materials Chemistry C, 2018).", "The measured quadrupole coupling of its V atoms is 4.97 MHz, for ⁵¹V, by solid-state nuclear magnetic resonance, on a polycrystal, for the crystal whose published structure has space group C2/c (Yang et al., Nature Communications, 2018).", "The measured isotropic chemical shift of its V atoms is −420.7 ppm, relative to liquid VOCl₃, by magic-angle-spinning NMR, on a polycrystal, for the crystal whose published structure has space group C2/c (Yang et al., Nature Communications, 2018).", "The measured span of the chemical-shift tensor of its V atoms is 146.8 ppm, by magic-angle-spinning NMR, on a polycrystal, for the crystal whose published structure has space group C2/c (Yang et al., Nature Communications, 2018).", "The measured asymmetry of the field gradient of its V atoms is 0.38, by solid-state ⁵¹V NMR, on a polycrystal, for the crystal whose published structure has space group C2/c (Yang et al., Nature Communications, 2018).", "A measured gap includes the effects of vibrations and of spin–orbit coupling, which usually narrow it, and an optical one is lower again by the exciton's binding. Where the gap is indirect, a value that isn't said to be direct or indirect may be the lowest direct gap.", "Measured on BiVO4 (pucherite, Pbcn): density 6.57 g/cm³.", "Measured on BiVO4 (pucherite, Pbcn): density 6.63 g/cm³ (calculated from unit cell, X-ray).", "Measured on VBiO4 (Pbcn): volume 13.51 Å³/atom (diffraction).", "Measured on VBiO4 (Pbcn): volume 13.44 Å³/atom (diffraction)."], "notes_on_the_results": {"notes": ["The crystal's relaxation began in space group C2/c with 12 atoms in the primitive cell, and ended within 0.03 Å of the higher symmetry of space group I4_1/a.", "Through its 8 O, Bi shares edges with 4 Bi, and corners with 8 V. Through its 4 O, V shares corners with 8 Bi.", "The V₂O₅ in the mixture lies 12 meV per atom below a measured form, which is in space group Pmmn (COD 2020756).", "Another structure of this formula, a measured one (COD 9011741) in space group I4_1/amd, lies 1 meV per atom above the crystal, which counts as a tie, and its volume is about 13% larger.", "The relaxed crystal is itself among the listed phases, one from the Materials Project, and the Materials Project or the COD lists a sample in its space group.", "No moments survive from a start with parallel spins.", "The band gap is indirect, from a point near k = (0.35, 0.34, 0) to a point near k = (0.5, 0.09, 0). The least direct gap lies at a point near k = (0.46, 0.11, 0). Here k is in the reciprocal axes of the conventional cell.", "Without spin–orbit coupling, a wide gap in r²SCAN of an oxide of Bi is typically within about 10% of the measured edge of absorption."]}, "run_times": {"relaxation_and_ground_state": ["r²SCAN single point, 2 runs (12 atoms): 8 s (36 k-points) and 12 s (75 k-points, spin-polarised) on 4 vCPUs (AMD EPYC).", "r²SCAN relaxation, 2 runs (12 atoms): 6 s (256 k-points, 2 steps) and 7 s (75 k-points, 9 steps) on 16 vCPUs (AMD EPYC).", "r²SCAN single point with band energies (12 atoms, 75 k-points, bands at 125 k-points): 7 s on 16 vCPUs (AMD EPYC).", "r²SCAN single point with band energies, 2 runs (12 atoms, 75 k-points): 10 s (bands at 45 k-points) and 13 s (bands at 61 k-points) on 4 vCPUs (AMD EPYC).", "r²SCAN+SOC single point with band energies, 2 runs (12 atoms, 36 k-points): 9 s (bands at 13 k-points) and 12 s (with a search for the band edges over many further k-points) on 16 vCPUs (AMD EPYC).", "Together these used 14 vCPU-minutes."]}}